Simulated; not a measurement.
{"formula": "Nb5Si3", "space_group": "P6_3/mcm", "property": "plasma frequency and Fermi velocity", "method": {"name": "r²SCAN", "program": "The DFT code and BoltzTraP2 26.3.1", "known_error": "In our tests on 28 metals, its plasma frequencies missed the measured ones by 13% in the median and were mostly too high, most of all in the magnets Fe and FeSn, at 1.7 and 2.6 times the measured."}, "notes": ["BoltzTraP2 interpolated the bands from 2850 irreducible k-points. The sums over the Fermi surface are at 300 K, without spin–orbit coupling. The plasma frequency is Drude's, unscreened. All electrons are taken to have one mean free path λ, which isn't calculated. Correlations that make electrons heavier are left out.", "The remaining notes are on the crystal's structure and ground state.", "A real form can lie above another if it is made at high pressure or temperature. DFT can also misrank two forms, as r²SCAN puts rutile above anatase, and hcp Co above bcc."], "values": {"plasma_frequency_eV": 2.28, "rms_fermi_velocity_1e5_m_per_s": 2.54, "resistivity_times_mean_free_path_1e-16_ohm_m2": 27.1, "lowest_plasma_frequency_eV": 1.98, "highest_plasma_frequency_eV": 2.78, "resistivity_times_mean_free_path_along_best_axis_1e-16_ohm_m2": 19.3, "resistivity_times_mean_free_path_along_worst_axis_1e-16_ohm_m2": 34.0}, "structure": {"cell": {"a": 7.556, "c": 5.25}, "sites": [["Nb", "4d", "1/3", "2/3", 0], ["Nb", "6g", 0.2507, 0, 0.25], ["Si", "6g", 0.6071, 0, 0.25]], "relaxed_in": "r²SCAN", "starting_structure": "a calculated one from the Materials Project"}, "ground_state": {"method": "r²SCAN", "program": "dft", "energy_above_hull_meV_per_atom": 107, "magnetic_order": "none"}, "notes_on_the_results": {"notes": ["The plasma frequency is 1.98 eV in the ab plane and 2.78 along c, with a root mean square of 2.28.", "The resistivity times λ is 34.0 × 10⁻¹⁶ Ω m² in the ab plane and 19.3 along c, with a harmonic mean of 27.1.", "The remaining notes are on the crystal's structure and ground state.", "The crystal lies 107 meV per atom above another structure of this formula, a measured one (COD 1528784) in space group I4/mcm."]}, "run_times": {"this_property": ["r²SCAN single point with band energies, 3 runs (16 atoms, 216 k-points): from 20 s (bands at 35 k-points) to 2.0 min (bands at 320 k-points) on 4 vCPUs (Intel Xeon), summing to 3.0 min.", "r²SCAN single point with band energies, 6 runs (16 atoms, 216 k-points): from 13 s (bands at 190 k-points) to 61 s (bands at 950 k-points) on 16 vCPUs (AMD EPYC), summing to 3.5 min.", "r²SCAN single point with band energies, 4 runs (16 atoms, 216 k-points): from 5 s (bands at 320 k-points) to 11 s (bands at 1,098 k-points) on one H100 GPU, summing to 29 s.", "BoltzTraP2, band interpolation and Boltzmann transport, 6 runs (16 atoms, 11 bands): from 3 s (35 irreducible k-points) to 66 s (2,850 irreducible k-points) on 4 vCPUs (AMD EPYC), summing to 1.7 min.", "Together these used 74 vCPU-minutes and 29 s of an H100."]}}